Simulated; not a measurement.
{"formula": "NaLiReBr6", "space_group": "P-31c", "property": "refractive index and optical absorption", "method": {"name": "r²SCAN+rVV10 by independent particles, moved to HSE06's gap, without excitons, local fields, phonons or spin–orbit coupling", "program": "dft", "known_error": "We have no test on magnets, and in our tests on 54 other crystals with direct gaps over 1.2 eV, it missed the refractive index measured below the gap by 3% on average."}, "notes": ["In a magnet one shift for all transitions is crude, and those within an ion's own shell, which colour many such crystals, are missing. If p, d or f levels of Re form a band edge, spin–orbit coupling mixes them, which can brighten a weak or forbidden transition, though not one that parity forbids, and can shrink the spread between polarisations.", "Spin–orbit coupling, which is left out, may change the gap and this spectrum.", "The onsets share the error of HSE06's gap. In our one test on a magnet of a 4d or 5d metal HSE06's gap was about 2 eV wider than the measured one, and in 44 magnetic insulators of 3d metals it missed by 0.7 eV on average.", "The remaining notes are on the crystal's structure and ground state.", "Without a U, the gap in r²SCAN+rVV10 of a compound with moments on an open d shell can be several times too narrow.", "With spin–orbit coupling a gap in r²SCAN+rVV10 is usually too narrow, so it needn't be nearer the real one than the gap without.", "The magnetic orders were compared without spin–orbit coupling, which is strong on Re, and can change which is lowest.", "r²SCAN+rVV10 can choose the wrong magnetic order, or give one to a crystal that really has none."], "caution": "Some of these results are doubtful; see the notes after them.", "values": {"refractive_index_at_long_wavelengths": 2.04, "electronic_permittivity": 4.16, "refractive_index_at_589_nm": 2.15, "birefringence_at_long_wavelengths": 0.006, "birefringence_at_589_nm": 0.014, "abbe_number": null, "onset_of_direct_absorption_at_1_per_μm_eV": 2.81, "onset_above_band_gap_eV": 0.1, "onset_of_direct_absorption_at_10_per_μm_eV": 2.99, "direct_absorption_at_589_nm_per_μm": 0, "efficiency_of_an_ideal_solar_cell_0.5_μm_thick_by_direct_absorption_percent": 6.4}, "structure": {"cell": {"a": 6.684, "c": 12.546}, "sites": [["Na", "2b", 0, 0, 0], ["Li", "2c", "1/3", "2/3", 0.25], ["Re", "2d", "2/3", "1/3", 0.25], ["Br", "12i", 0.0182, 0.3677, 0.6338]], "relaxed_in": "r²SCAN+rVV10", "starting_structure": "a calculated one from the Alexandria database"}, "ground_state": {"method": "r²SCAN+rVV10", "program": "dft", "energy_above_hull_meV_per_atom": 20, "magnetic_order": "antiferromagnetic"}, "notes_on_the_results": {"notes": ["Every transition is moved up by 0.96 eV, which makes the least direct gap 2.74 eV, as in HSE06. The band gap in HSE06 is 2.71 eV, and without phonons nothing is absorbed between the two.", "The transition across r²SCAN+rVV10's least direct gap is forbidden or nearly so: its Kane energy 2|p|²/m is under 0.01 eV. The first transition at that point whose mean Kane energy is 1 eV or more lies 1.52 eV higher.", "Some polarisation reaches 1 per μm at 2.77 eV, and at 2.86 eV all of them do, a spread of 0.08 eV. By axis, it is first reached at 2.82 eV across c and 2.78 eV along c.", "Up to 10 eV, the mean ε₂, smoothed by 0.1 eV, has 5 peaks, of which the lowest in energy and the most prominent are 1.5 at 3.1 eV, 3.4 at 4.3 eV, 3.0 at 6.0 eV and 4.3 at 7.5 eV.", "The mean index rises by 0.1231 from 656 to 486 nm, for an Abbe number of 9.4, which doesn't count, since the crystal absorbs at or near those wavelengths.", "Sunlight (AM1.5G) offers 3.9 mA/cm² above the band gap of 2.71 eV, of which a film 500 nm thick on a mirror, with no reflection at its front, absorbs 2.9. With only the radiative loss of a perfect absorber with that gap, a film's efficiency would be 6.4%.", "The order of its spins splits polarisations that the given structure makes alike, so the spread of the onsets is unsure, and the birefringence may owe something to that order.", "The remaining notes are on the crystal's structure and ground state.", "The ground state's band edges weren't searched for again with spin–orbit coupling, so its gap with that may be too wide."]}, "run_times": {"this_property": ["HSE06 single point with band energies (36 atoms, 6 k-points, bands at 6 k-points, spin-polarised): 4.5 min on 32 vCPUs (Intel Xeon).", "r²SCAN+rVV10 single point with independent-particle optics (36 atoms, 54 k-points, 331 bands, k·p interpolation between the k-points, spin-polarised): 7.5 min on 16 vCPUs (Intel Xeon).", "r²SCAN+rVV10 single point with independent-particle optics (36 atoms, 54 k-points, 1 k-point for the optics, 84 empty bands, spin-polarised): 1.8 min on 16 vCPUs (Intel Xeon).", "Together these used 4.9 vCPU-hours."]}}